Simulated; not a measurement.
{"formula": "CsNiHfS3", "space_group": "P-1", "property": "electric field gradients and quadrupole couplings", "method": {"name": "r²SCAN", "program": "our DFT code", "known_error": "In our tests on 74 crystals, none a known magnet or with a U, 83 quadrupole couplings lay typically 10% from the measured ones, but small ones can be far off, and in four salts with nearly degenerate d orbitals Fe's Mössbauer splittings were mostly 1.6 to 3 times too large."}, "notes": ["The gradients are for atoms at rest. Vzz is the tensor's principal value of largest size. A coupling is the size of eQVzz/h, for the isotope's tabulated quadrupole moment Q (Stone, IAEA, INDC(NDS)-0833, 2021). A site's number counts its element's sites in the structure's order.", "Spin–orbit coupling is left out, which can move the gradients at and beside Hf. In our tests it moved some heavy elements' by next to nothing, and Bi's in Bi₂Se₃ by over half.", "The gradient at Ni is less sure than the known error says. In our repeats of gradients over 0.3 × 10²¹ V/m² that passed our other checks, our DFT code's and VASP's sizes differed by over a quarter at 17 of 48 sites of Ni and 12 of 44 of Ir, against 4% of all others.", "The gradients are those of the magnetic state, whose order, uneven filling of the orbitals or slight distortion can give a site a gradient or an asymmetry that the structure's symmetry forbids. Where it makes a site's atoms differ, the largest is given. An NQR line leaves out the hyperfine field of that order, which would split it.", "The remaining notes are on the crystal's structure and ground state.", "r²SCAN's large moments can open a gap in a chalcogenide or pnictide of Fe, Co or Ni that is really a metal, as FeSe is, though a real gap may also be over twice as wide.", "r²SCAN can choose the wrong magnetic order, or give one to a crystal that really has none."], "caution": "Some of these results are doubtful; see the notes after them.", "structure": {"cell": {"a": 3.727, "b": 9.114, "c": 9.594, "alpha": 63.87, "beta": 89.81, "gamma": 89.65}, "sites": [["Cs", "2i", 0.2431, 0.2706, 0.2556], ["Ni", "2i", 0.2199, 0.42, 0.5921], ["Hf", "2i", 0.2461, 0.8139, 0.1622], ["S", "2i", 0.2519, 0.3689, 0.8513], ["S", "2i", 0.2526, 0.9798, 0.8577], ["S", "2i", 0.2678, 0.7037, 0.4494]], "relaxed_in": "r²SCAN", "starting_structure": "a calculated one from the Alexandria database"}, "values": {"sites": {"Cs": {"Vzz_1e21_V_per_m2": -10.8, "asymmetry": 0.48, "isotope": "133Cs", "quadrupole_coupling_size_MHz": 0.894, "highest_NQR_line_MHz": 0.187}, "Ni": {"Vzz_1e21_V_per_m2": 7.13, "asymmetry": 0.01, "isotope": "61Ni", "quadrupole_coupling_size_MHz": 27.9, "highest_NQR_line_MHz": 14.0}, "Hf": {"Vzz_1e21_V_per_m2": -5.73, "asymmetry": 0.82, "isotope": "177Hf", "quadrupole_coupling_size_MHz": 467, "highest_NQR_line_MHz": 92.8}, "S1": {"Vzz_1e21_V_per_m2": 3.95, "asymmetry": 0.46, "Vzz_axis": "towards a neighbouring Ni", "isotope": "33S", "quadrupole_coupling_size_MHz": 6.63, "highest_NQR_line_MHz": 3.43}, "S2": {"Vzz_1e21_V_per_m2": -1.41, "asymmetry": 0.41, "Vzz_axis": "at 71° to its shortest bond (to Hf)", "isotope": "33S", "quadrupole_coupling_size_MHz": 2.36, "highest_NQR_line_MHz": 1.21}, "S3": {"Vzz_1e21_V_per_m2": -6.13, "asymmetry": 0.77, "Vzz_axis": "at 70° to its shortest bond (to Ni)", "isotope": "33S", "quadrupole_coupling_size_MHz": 10.3, "highest_NQR_line_MHz": 5.63}}}, "ground_state": {"method": "r²SCAN", "program": "our DFT code", "energy_above_hull_meV_per_atom": 0, "magnetic_order": "antiferromagnetic"}, "notes_on_the_results": {"notes": ["By Löwdin's projections, S1's p orbital along the axis of Vzz holds 1.55 electrons, and the two across it 1.58 each on average; S2's p orbital along the axis of Vzz holds 1.60 electrons, and the two across it 1.57 each on average; S3's p orbital along the axis of Vzz holds 1.62 electrons, and the two across it 1.55 each on average. These counts move charge from anions to cations, so they compare only between sites with like neighbours, and to about 0.03 electron. In our tests an imbalance of under 0.2 electron followed the gradient poorly.", "Where the asymmetry is near 1, Vzz's sign and axis say little.", "The remaining notes are on the crystal's structure and ground state.", "The crystal's relaxation began in space group P2_1/m with 12 atoms in the primitive cell, and didn't keep that symmetry.", "Against the structure on which the magnetic orders were first compared, the lowest one's relaxation shifts atoms by up to 0.11 Å."]}, "run_times": {"this_property": ["Our DFT code, r²SCAN single point with electric field gradients (24 atoms, 72 k-points, spin-polarised): 1.7 min on 16 vCPUs (Intel Xeon).", "Our DFT code, r²SCAN single point (24 atoms, 72 k-points, spin-polarised): 46 s on 16 vCPUs (AMD EPYC).", "Together these used 39 vCPU-minutes."]}}